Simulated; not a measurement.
{"formula": "Ba3CoC4", "space_group": "C2/m", "property": "electric field gradients and quadrupole couplings", "method": {"name": "r²SCAN", "program": "dft", "known_error": "In our tests on 74 crystals, none a known magnet or with a U, 83 quadrupole couplings lay typically 10% from the measured ones, but small ones can be far off, and in four salts with nearly degenerate d orbitals Fe's Mössbauer splittings were mostly 1.6 to 3 times too large."}, "notes": ["The gradients are for atoms at rest. Vzz is the tensor's principal value of largest size. A coupling is the size of eQVzz/h, for the isotope's tabulated quadrupole moment Q (Stone, IAEA, INDC(NDS)-0833, 2021). A site's number counts its element's sites in the structure's order.", "The gradients are those of the magnetic state, whose order, uneven filling of the orbitals or slight distortion can give a site a gradient or an asymmetry that the structure's symmetry forbids. Where it makes a site's atoms differ, the largest is given. An NQR line leaves out the hyperfine field of that order, which would split it.", "The remaining notes are on the crystal's structure and ground state.", "r²SCAN puts the magnetic metals Cr, Fe and Co too low in energy beside many of their compounds, so one that has been made can seem unstable, most of all where that element is among its competing phases.", "r²SCAN can give a metal moments that are too large, or that the real one lacks, and can choose the wrong order."], "values": {"sites": {"Ba1": {"Vzz_1e21_V_per_m2": 27.6, "asymmetry": 0.24, "isotope": "137Ba", "quadrupole_coupling_size_MHz": 157, "highest_NQR_line_MHz": 79.4}, "Ba2": {"Vzz_1e21_V_per_m2": -8.69, "asymmetry": 0.56, "isotope": "137Ba", "quadrupole_coupling_size_MHz": 49.6, "highest_NQR_line_MHz": 26.1}, "Co": {"Vzz_1e21_V_per_m2": -18.2, "asymmetry": 0.23, "Vzz_axis": "towards a neighbouring C", "isotope": "59Co", "quadrupole_coupling_size_MHz": 184, "highest_NQR_line_MHz": 39.3}, "C1": {"Vzz_1e21_V_per_m2": -4.96, "asymmetry": 0.04}, "C2": {"Vzz_1e21_V_per_m2": -5.25, "asymmetry": 0.01}}}, "structure": {"cell": {"a": 16.881, "b": 4.058, "c": 5.015, "beta": 99.79}, "sites": [["Ba", "2a", 0, 0, 0], ["Ba", "4i", 0.1709, 0, 0.7129], ["Co", "2d", 0, 0.5, 0.5], ["C", "4i", 0.347, 0, 0.7716], ["C", "4i", 0.4092, 0, 0.6517]], "relaxed_in": "r²SCAN", "starting_structure": "a calculated one from the Alexandria database"}, "ground_state": {"method": "r²SCAN", "program": "dft", "energy_above_hull_meV_per_atom": 42, "magnetic_order": "antiferromagnetic"}, "notes_on_the_results": {"notes": ["By Löwdin's projections, Co's d orbitals hold 7.82 electrons, and dxy + dx²−y² − (dxz + dyz)/2 − dz² is +0.19, with z along the axis of Vzz. These counts move charge from anions to cations, so they compare only between sites with like neighbours, and to about 0.03 electron. A positive imbalance makes Vzz more positive, but uneven p orbitals, which aren't counted, often outweigh it.", "At Ba1, Ba2, C1 and C2, a coarser mesh of k-points may change the gradient by up to a quarter, or by 0.04 × 10²¹ V/m² where it is small."]}, "run_times": {"this_property": ["r²SCAN single point with electric field gradients, 2 runs (16 atoms, spin-polarised): 98 s (540 k-points) and 1.9 min (288 k-points) on 16 vCPUs.", "r²SCAN single point (16 atoms, 288 k-points, spin-polarised): 55 s on 16 vCPUs (AMD EPYC).", "Together these used 70 vCPU-minutes."]}}